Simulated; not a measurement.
{"formula": "RuTa3Se8", "space_group": "Imm2", "property": "Mössbauer parameters", "of": {"nucleus": "99Ru"}, "method": {"name": "r²SCAN+rVV10", "program": "dft", "known_error": "In our tests its isomer shifts missed 11 measured ones by 0.06 mm/s on average, of a range of 1.9."}, "notes": ["The parameters are for atoms at rest. Velocities are for the γ ray of 89.4 keV. The coupling is eQVzz, for the excited level's tabulated quadrupole moment Q of +231 mb (Stone, IAEA, INDC(NDS)-0833, 2021).", "The hyperfine field rests on the calculated magnetic order, leaves out its orbital and dipolar parts, which can be as large, and isn't given as a value. In our tests on two oxides, with parallel spins, it was 0.9 and 2.9 times the measured one.", "The isomer shift is against Ru metal, from the density at the nucleus by a straight line that is fitted to the measured shifts of 11 sites. Four of those are complex ions, which we calculated in salts of our own choice. We haven't compared this nucleus's calculated couplings with measured ones.", "Spin–orbit coupling is left out, which can move the gradients at and beside Ta. In our tests it moved some heavy elements' by next to nothing, and Bi's in Bi₂Se₃ by over half.", "The gradients are those of the magnetic state, whose order, uneven filling of the orbitals or slight distortion can give a site a gradient or an asymmetry that the structure's symmetry forbids.", "The remaining notes are on the crystal's structure and ground state.", "The magnetic orders were compared without spin–orbit coupling, which is strong on Ta, and can change which is lowest.", "r²SCAN+rVV10 can give a metal moments that are too large, or that the real one lacks, and can choose the wrong order."], "values": {"sites": {"Ru": {"isomer_shift_mm_per_s": -0.55, "quadrupole_coupling_mm_per_s": -0.21, "Vzz_1e21_V_per_m2": -2.74, "asymmetry": 0.76, "Vzz_axis": "along b", "contact_hyperfine_field_T": null}}}, "structure": {"cell": {"a": 3.459, "b": 25.609, "c": 5.857}, "sites": [["Ru", "2a", 0, 0, 0], ["Ta", "2b", 0, 0.5, 0.0115], ["Ta", "4d", 0, 0.2503, 0.993], ["Se", "4d", 0, 0.0647, 0.6769], ["Se", "4d", 0, 0.1842, 0.3269], ["Se", "4d", 0, 0.3148, 0.3286], ["Se", "4d", 0, 0.4394, 0.663]], "relaxed_in": "r²SCAN+rVV10", "starting_structure": "a calculated one, made by putting other elements into a structure from the Materials Project or the Crystallography Open Database and relaxing it with the learned potential PET-OMat"}, "ground_state": {"method": "r²SCAN+rVV10", "program": "dft", "energy_above_hull_meV_per_atom": 24, "magnetic_order": "antiferromagnetic"}, "notes_on_the_results": {"notes": ["At Ru the calculation gives a contact hyperfine field of size 0.1 T.", "By Löwdin's projections, Ru's d orbitals hold 7.22 electrons, and dxy + dx²−y² − (dxz + dyz)/2 − dz² is +0.12, with z along the axis of Vzz. These counts move charge from anions to cations, so they compare only between sites with like neighbours, and to about 0.03 electron. A positive imbalance makes Vzz more positive, but uneven p orbitals, which aren't counted, often outweigh it.", "The remaining notes are on the crystal's structure and ground state.", "Spin–orbit coupling takes the ground state's density of states at the Fermi level from 0.30 to 0.21 per eV per atom."]}, "run_times": {"this_property": ["r²SCAN+rVV10 single point with electric field gradients, 2 runs (24 atoms, spin-polarised): 2.6 min (192 k-points) and 11 min (400 k-points) on 16 vCPUs (AMD EPYC).", "r²SCAN+rVV10 single point (24 atoms, 196 k-points, spin-polarised): 3.7 min on 16 vCPUs (AMD EPYC).", "Together these used 4.7 vCPU-hours."]}}